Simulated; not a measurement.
{"formula": "CsUOBr4", "space_group": "C2/m", "property": "magnetic ground state among collinear orders", "method": {"name": "r²SCAN+rVV10", "program": "dft", "known_error": "On compounds of Ce, Yb and the actinides in our tests, it told rightly whether a magnet has a net moment or is an antiferromagnet in 29 of 41, and gave moments to 30 of 43 that have no magnetic order. Its competing phases and elements may have used any of our builds. Put on one zero, their energies agreed within 0.13 meV per atom in nine of ten, but about one magnetic run in fifty ended in another state."}, "notes": ["The moments are spins alone, and a site's is that within a sphere whose radius is about 0.4 of its atom's shortest bond.", "A label such as Br1 counts that element's sites, in the structure's order.", "The values with spin–orbit coupling rest on a further run, with no atom moved and the spins started along c. All the others leave it out. A small change in an actinide's spin doesn't show that the coupling matters little.", "A partly filled 5f shell has several states in r²SCAN, and a calculation can end in one that is up to 0.1 eV per atom above the lowest, with another gap and another ranking of the magnetic orders.", "The moments on uranium are the spins alone, without the orbital moment, which opposes the spin and is usually as large or larger. The real moments on uranium, and their order, may be quite different, or they may vanish.", "r²SCAN puts the filled 5f levels of uranium too high and the empty ones too low, so the real gap may be much wider than r²SCAN's, as it was by 1.5 to 2 eV in our tests of three dioxides.", "With spin–orbit coupling a gap in r²SCAN+rVV10 is usually too narrow, so it needn't be nearer the real one than the gap without."], "caution": "Some of these results are doubtful; see the notes after them.", "structure": {"cell": {"a": 13.306, "b": 4.13, "c": 8.635, "beta": 109.97}, "sites": [["Cs", "2a", 0, 0, 0], ["U", "2d", 0, 0.5, 0.5], ["O", "2c", 0, 0, 0.5], ["Br", "4i", 0.3535, 0, 0.6558], ["Br", "4i", 0.3438, 0, 0.1938]], "relaxed_in": "r²SCAN+rVV10", "starting_structure": "a guess, made by putting other elements into another crystal's structure, and relaxing or resizing it with learned potentials"}, "values": {"magnetic_order": "antiferromagnetic", "kind_of_order_is_decided_in_this_method": true, "net_moment_μB_per_formula_unit": 0.0, "site_moments_μB": {"U": [0.95, -0.95], "Br1": [0.03, -0.03]}, "with_spin_orbit": {"sizes_of_spin_moments_μB": {"U": 0.87}}, "without_it_on_the_same_k_points": {"sizes_of_spin_moments_μB": {"U": 0.95}}, "list_of_orders": [{"order": "the ground state's order (spins opposed in all of the U–U pairs at 4.13 Å, half at 6.97 Å and all at 8.63 Å)", "energy_meV_per_magnetic_atom": -7.8}, {"order": "spins opposed in all of the U–U pairs at 4.13 Å, half at 6.97 Å and none at 8.63 Å", "energy_meV_per_magnetic_atom": -7.8}, {"order": "spins opposed in none of the U–U pairs at 4.13 Å, none at 6.97 Å and all at 8.63 Å", "energy_meV_per_magnetic_atom": -0.2}, {"order": "spins opposed in none of the U–U pairs at 4.13 Å, all at 6.97 Å and none at 8.63 Å", "energy_meV_per_magnetic_atom": 0.0}, {"order": "parallel spins", "energy_meV_per_magnetic_atom": 0}]}, "ground_state": {"method": "r²SCAN+rVV10", "program": "dft", "energy_above_hull_meV_per_atom": 0}, "notes_on_the_results": {"notes": ["By their coarse meshes of k-points, the list's energies can be several meV off.", "The crystal's strongest bonds, judged by their lengths, formed layers before its relaxation, and now form a three-dimensional network.", "Spins are opposed in all of the U–U pairs at 4.13 Å. The spins form alternating (1 1 −1) layers, 3.7 Å apart. The pairs that O bridges at over 140° are U–O–U at 4.13 Å (180°), all opposed.", "This is the lowest state found from 11 collinear starts. The list's distances and energies, per U, are from rougher runs with fewer k-points, on the structure relaxed from parallel spins. With the full k-points, and relaxed only where that promised a gain, this state lies 7.8 meV per U below parallel spins. Relaxing this order promised next to no gain, so its structure is the one to which the parallel start relaxed. The list leaves out further states, from +0.1 up."]}}